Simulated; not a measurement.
{"formula": "La2Hf2O7", "space_group": "Fd-3m", "property": "point defect", "of": {"defect": "interstitial La"}, "method": {"name": "HSE06 supercell at one k-point, with the atoms held where r²SCAN left them after a search in PBEsol, and corrected for its size", "program": "VASP 6.6.1, with our DFT code for the band gap and the permittivities, and pydefect 0.10.1 for the correction", "known_error": "This sort of defect wasn't checked systematically, but donors' levels deeper than 0.1 eV were 0.3 eV from measured ones on average, and anion vacancies' 0.5 eV."}, "notes": ["Charges from +3 to −1 were calculated, in a supercell of 88 atoms whose images lie 10.8 Å apart. There, at one mean-value k-point, away from Γ, VASP relaxed eleven defect structures with PBEsol, and then, with r²SCAN, the best at each charge that the defect held. A relaxation stops, often at its first step in the second functional, once it is predicted to gain under 4 meV more in the first or 8 meV in the second, and that gain is counted. One that runs out of steps may have up to 50 meV left. The size correction (after Kumagai and Oba) uses a static permittivity of 27.", "Each charge's spin was chosen in PBEsol, at a k-point that splits degenerate levels, so a higher one may be the true one. Only its likeliest places were calculated, so a lower one may have been missed. Only the nearest neighbours are listed, so longer bonds may be left out.", "The remaining notes are on the crystal's structure and ground state.", "The gap in r²SCAN is typically 20 to 30% too narrow, by our tests."], "caution": "Some of these results are doubtful; see the notes after them.", "values": {"host_band_gap_eV": 5.98, "stable_charges": null, "transition_levels": [{"charges": "+3/+2", "above_valence_band_eV": 4.69, "below_conduction_band_eV": 1.29}, {"charges": "+2/+1", "above_valence_band_eV": null, "below_conduction_band_eV": null}, {"charges": "+1/0", "above_valence_band_eV": null, "below_conduction_band_eV": null}, {"charges": "0/-1", "above_valence_band_eV": null, "below_conduction_band_eV": null}]}, "structure": {"origin_choice": 2, "cell": {"a": 10.773}, "sites": [["La", "16c", 0, 0, 0], ["Hf", "16d", 0.5, 0.5, 0.5], ["O", "8a", 0.125, 0.125, 0.125], ["O", "48f", 0.42, 0.125, 0.125]], "relaxed_in": "r²SCAN", "starting_structure": "a calculated one from the Materials Project"}, "ground_state": {"method": "r²SCAN", "program": "our DFT code", "energy_above_hull_meV_per_atom": 0, "magnetic_order": "none"}, "notes_on_the_results": {"notes": ["VASP then ran HSE06 on five of the defect's structures and on the perfect cell, with the atoms held. Those are the states that were stable in r²SCAN or might become so, and the hybrid hasn't tested any other charge. The valence-band top is the perfect cell's highest level, moved by r²SCAN's step from its k-point to the true top, and the gap of 6.0 eV is HSE06's by our DFT code. These values leave out spin–orbit coupling, which narrows the ground state's gap by 0.06 eV.", "The study in r²SCAN has these doubts. At a charge of +1 the electron settles on La, whose empty 4f levels r²SCAN puts too low, so that charge's energy and levels aren't settled. Whether a charge more negative than +1 is stable isn't known, since that turns on an energy that this method can't give. The hybrid ran only on its structures, so a level beside a charge of +1 isn't settled here either.", "As the Fermi level rises through the gap, the defect's charge seems to go from +3 to +2, then +1, then 0, then −1. (+3/+2) lies 4.69 eV above the valence-band top and 1.29 eV below the conduction-band bottom. (+2/+1) isn't settled, and came out 4.71 eV above the valence-band top and 1.27 eV below the conduction-band bottom. (+1/0) isn't settled, and came out 5.22 eV above the valence-band top and 0.76 eV below the conduction-band bottom. (0/−1) isn't settled, and came out 5.33 eV above the valence-band top and 0.65 eV below the conduction-band bottom.", "Counting from the valence-band top, the study from r²SCAN's energies, in the same gap, has (+3/+2) at 4.62 eV; (+2/+1) at 4.63 eV; (+1/0) at 5.13 eV; (0/−1) at 5.20 eV. Not all of that study's levels are settled.", "At a charge of +3, it has 7 O at 2.31 to 2.51 Å. At a charge of +2, with one unpaired electron and 71% of the atoms' spin on three La, it has 7 O at 2.33 to 2.59 Å. At a charge of +1, with two unpaired electrons and 39% of the atoms' spin on one La, it has 7 O at 2.39 to 2.61 Å. At a charge of 0, with one unpaired electron and 59% of the atoms' spin on two La, it has 7 O at 2.41 to 2.66 Å and 2 Hf at 2.89 Å. At a charge of −1, it has 7 O at 2.45 to 2.64 Å and 3 Hf at 2.88 Å.", "Where La has a partly filled d or f shell, its levels are less sure, since its structures and spins are r²SCAN's, and a hybrid too can misplace such a shell. Much of the conduction-band bottom lies on La, whose 4f levels r²SCAN misplaces, so the defect's levels are less sure than usual.", "HSE06 often makes so wide a gap too narrow, by a few tenths of an eV or, in the widest, by over 2 eV, so levels may lie further from one edge or both than is given, and one just inside the true gap may be missed.", "The remaining notes are on the crystal's structure and ground state.", "Learned potentials relaxed some other structures of this formula and put them higher, and DFT didn't calculate them, so one may still be lower."]}, "run_times": {"this_property": ["Our DFT code, HSE06 single point with band energies (22 atoms, 16 k-points, bands at 1 k-point): 55 s on 16 vCPUs (AMD EPYC).", "Our DFT code, r²SCAN single point with band energies (22 atoms, 4×4×4 k-mesh, bands at 4 k-points): 9 s on 4 vCPUs (AMD EPYC).", "Our DFT code, r²SCAN DFPT Γ-point phonons, permittivity and Born charges with their ground state (22 atoms, 3×3×3 k-mesh, further k-points of its own for the field's response): 45 s on 16 vCPUs (AMD EPYC).", "pydefect, finite-size charge corrections, 18 runs: 2 to 4 s each on 4 vCPUs, summing to 46 s.", "Its runs, timed or not, include those on the perfect crystal, and the semilocal search for the defect's structures."]}}